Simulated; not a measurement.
{"formula": "LaPuNBr3", "space_group": "C2/m", "property": "effective masses", "method": {"name": "r²SCAN+rVV10 without spin–orbit coupling or phonons, as the bare bands' conductivity masses, averaged over each edge's carriers at 300 K", "program": "The DFT code and BoltzTraP2 26.3.1"}, "notes": ["A carrier's mass is the harmonic mean over directions.", "The distance to the next band is the least at one k-point, among the states within 0.1 eV of the edge.", "The masses are averaged over magnetic domains.", "The moments are held in their order, which a real crystal may have lost at 300 K. Another order, even of nearly the same energy, can halve or double a heavy mass.", "Values are capped at 50 mₑ. A heavier mass is only rough, and the interpolation's noise can make it far too light.", "In reality an actinide's 5f bands are much changed by spin–orbit coupling and by correlation, which are left out, so the figures for any edge that is made of them are only a rough guide.", "The remaining notes are on the crystal's structure and ground state.", "A partly filled 5f shell has several states in r²SCAN, and a calculation can end in one that is up to 0.1 eV per atom above the lowest, with another gap and another ranking of the magnetic orders.", "r²SCAN puts the filled 5f levels of plutonium too high and the empty ones too low, so the real gap may be much wider than r²SCAN's, as it was by 1.5 to 2 eV in our tests of three dioxides.", "With spin–orbit coupling a gap in r²SCAN+rVV10 is usually too narrow, so it needn't be nearer the real one than the gap without.", "r²SCAN+rVV10 can choose the wrong magnetic order, or give one to a crystal that really has none."], "caution": "Some of these results are doubtful; see the notes after them.", "values": {"electron_mass_mₑ": "over 50", "electron_masses_by_direction_mₑ": {"along b": "over 50", "at 18° from [101]": "over 50", "at 8° from [10−1]": "over 50"}, "electron_density_of_states_mass_mₑ": 22, "effective_density_of_conduction_states_at_300_K_per_cm3": 2.5e+21, "distance_to_the_next_conduction_band_of_its_spin_eV": 0.0, "hole_mass_mₑ": "over 50", "hole_masses_by_direction_mₑ": {"at 17° from [10−1]": "over 50", "along b": "over 50", "at 9° from [101]": "over 50"}, "hole_density_of_states_mass_mₑ": 21, "effective_density_of_valence_states_at_300_K_per_cm3": 2.5e+21, "distance_to_the_next_valence_band_of_its_spin_eV": 0.13}, "structure": {"cell": {"a": 16.71, "b": 4.079, "c": 11.07, "beta": 118.68}, "sites": [["La", "4i", 0.1325, 0, 0.2874], ["Pu", "4i", 0.4157, 0, 0.047], ["N", "4i", 0.4311, 0, 0.8536], ["Br", "4i", 0.0567, 0, 0.7394], ["Br", "4i", 0.2271, 0, 0.1134], ["Br", "4i", 0.3423, 0, 0.4842]], "relaxed_in": "r²SCAN+rVV10", "starting_structure": "a calculated one from the Open Quantum Materials Database"}, "ground_state": {"method": "r²SCAN+rVV10", "program": "dft", "energy_above_hull_meV_per_atom": 16, "magnetic_order": "antiferromagnetic"}, "notes_on_the_results": {"notes": ["Electrons: 110 mₑ along b, 160 at 18° from [101] and 410 at 8° from [10−1], with a harmonic mean of 170. Their density-of-states mass, with all bands and valleys, is 21.5 mₑ. At the edge's own wavevector, the next band of its spin lies 0.02 eV higher. Among the states within 0.1 eV of the edge, that vertical distance falls to zero.", "Holes: 840 mₑ at 17° from [10−1], 1000 along b and 1600 at 9° from [101], with a harmonic mean of 1100. Their density-of-states mass, with all bands and valleys, is 21.3 mₑ. At the edge's own wavevector, the next band of its spin lies 0.14 eV lower. Among the states within 0.1 eV of the edge, that vertical distance falls to about 0.13 eV.", "HSE06 puts a band edge in another valley, so the masses may differ from these.", "The gap of these bands, 0.67 eV, is well under HSE06's, 2.31, so their edges may be other states than the real ones, or have other shapes.", "The magnetic cell is twice as large as the crystal's primitive cell. That folds the bands, so the next band can be the same one, brought from another wavevector.", "The interpolation failed our checks on a uniform k-mesh of 90 points, so these masses are from one of 245, with any finer points near the band edges.", "The remaining notes are on the crystal's structure and ground state.", "The crystal's strongest bonds, judged by their lengths, formed layers before its relaxation, and now form a three-dimensional network.", "The ground state's moments on plutonium are the spins alone, without the orbital moments that spin–orbit coupling brings. The real moments on plutonium, and their order, may be quite different, or they may vanish."], "on_the_method": {"known_error": "We have no test on magnets or on bands as narrow as its electrons' and holes', whose masses depend strongly on the functional, and whose real carriers often hop as small polarons."}}, "run_times": {"this_property": ["r²SCAN+rVV10 single point with band energies, 8 runs (24 atoms, 72 k-points, spin-polarised): from 11 min (bands at 123 k-points) to 32 min (bands at 320 k-points) on 16 vCPUs, summing to 2.9 h.", "BoltzTraP2, band interpolation and Boltzmann transport, 2 runs (24 atoms, 20 bands): 5 s (123 irreducible k-points) and 7 s (46 irreducible k-points) on 4 vCPUs (AMD EPYC).", "Together these used 46 vCPU-hours."]}}